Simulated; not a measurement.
{"series": "AlH2(N(CH3)3)* → AlH(N(CH3)3)* + H*, on the clean faces of conductors", "what_changes": "the face", "about": "These values are gathered from the members' own records, and the series may have further members that aren't given here. A pair of members is compared in the methods that have both. The methods disagree on it if two put it in opposite orders, each by more than any stated margin, and it's otherwise too close to tell if one is within that margin. Signs are counted likewise. A percentage is null where the mean size is within the margin. Agreement between methods doesn't show that they're right.", "quantities": [{"quantity": "the reaction's energy, in eV", "methods_and_checks": ["Plane-wave PAW DFT. rev-vdW-DF2 made the structures and vibrations, from starts that learned potentials proposed, and r²SCAN+rVV10, optB88-vdW and RPBE are single points on those structures. optB88-vdW is close kin to rev-vdW-DF2, so their agreement shows little, and RPBE has no dispersion, so it binds large fragments too weakly. A star marks what is adsorbed. Each fragment is alone in its cell on a clean face, where a film that grows is crowded and rough. Energies are electronic, with no zero-point energy unless they say so. Against 9 binding energies of H, O and small molecules on Ru, Rh and Ir, derived from measurements, the mean absolute error was 0.33 eV (29% of the mean size) in rev-vdW-DF2, 0.49 (43%) in r²SCAN+rVV10, 0.33 (29%) in optB88-vdW and 0.29 (25%) in RPBE. In rev-vdW-DF2, all of them were too strong. RPBE's error is mostly that of NH₃ and two alkanes, which it binds too weakly or not at all. In rev-vdW-DF2, 7 differences between them of over 0.2 eV (0.61 on average) were 25% off, and 100% had the right sign. So rev-vdW-DF2 missed our pass mark (0.2 eV and 25%, with differences under 50% off and 85% right in sign). Trends between faces are barely tested. No measured case had a halogen, a precursor or a large ligand, or was on Mo or a compound. In all 26 whole reactions that were checked against tabulated enthalpies (of metal halides, carbonyls and RuO₄), all four methods put the way from the gaseous precursor to the film too far uphill, by a mean 1.6 to 1.9 eV a molecule (47% to 57% of the mean size). Their spread doesn't show this error, and how it's shared among the steps is unknown."], "members": [{"member": "Al₃Sc(111)", "rev-vdW-DF2": -0.03, "r²SCAN+rVV10": -0.12, "optB88-vdW": 0.01, "RPBE": 0.03}, {"member": "Al₃Ta(110)", "rev-vdW-DF2": 0.62, "r²SCAN+rVV10": 0.71, "optB88-vdW": 0.64, "RPBE": 0.61}, {"member": "Al₃Ti(110)", "rev-vdW-DF2": 0.18, "r²SCAN+rVV10": 0.2, "optB88-vdW": 0.22, "RPBE": 0.23}, {"member": "Co(0001)", "rev-vdW-DF2": -0.12, "r²SCAN+rVV10": -0.1, "optB88-vdW": -0.09, "RPBE": -0.15}, {"member": "CoAl(110)", "rev-vdW-DF2": -0.37, "r²SCAN+rVV10": -0.39, "optB88-vdW": -0.36, "RPBE": -0.4}, {"member": "Cu(111)", "rev-vdW-DF2": -0.01, "r²SCAN+rVV10": -0.03, "optB88-vdW": 0.03, "RPBE": -0.07}, {"member": "D0₂₃-ZrAl₃(110)", "rev-vdW-DF2": 0.16, "r²SCAN+rVV10": 0.2, "optB88-vdW": 0.18, "RPBE": 0.14}, {"member": "Ir(111)", "note": "AlH(N(CH3)3)* is 0.73 eV higher in rev-vdW-DF2 in the lowest pose found with no bond past the usual limit.", "r²SCAN+rVV10": 0.01, "optB88-vdW": -0.03, "RPBE": -0.04}, {"member": "IrAl(110)", "note": "AlH2(N(CH3)3)* is 0.96 eV higher in rev-vdW-DF2 in the lowest pose found with no bond past the usual limit. ", "rev-vdW-DF2": -0.18, "r²SCAN+rVV10": -0.31, "optB88-vdW": -0.06, "RPBE": -0.17}, {"member": "Mo(110)", "rev-vdW-DF2": -0.19, "r²SCAN+rVV10": -0.22, "optB88-vdW": -0.16, "RPBE": -0.2}, {"member": "Ni(111)", "rev-vdW-DF2": -0.21, "r²SCAN+rVV10": -0.12, "optB88-vdW": -0.17, "RPBE": -0.21}, {"member": "NiAl(100)", "rev-vdW-DF2": -0.18, "r²SCAN+rVV10": -0.18, "optB88-vdW": -0.2, "RPBE": -0.25}, {"member": "NiAl(110)", "rev-vdW-DF2": -0.03, "r²SCAN+rVV10": -0.09, "optB88-vdW": 0.01, "RPBE": -0.03}, {"member": "Ni₂Al₃(10-11)", "rev-vdW-DF2": -0.09, "r²SCAN+rVV10": -0.05, "optB88-vdW": -0.12, "RPBE": -0.23}, {"member": "Pt(111)", "note": "AlH2(N(CH3)3)* has a pose 3.83 eV lower in rev-vdW-DF2 that counts as broken, though its Al–H distance is only 2.25 Å, so its energy depends on where a bond is taken to end. AlH(N(CH3)3)* has a pose 0.56 eV lower in rev-vdW-DF2 that counts as broken, though its Al–H distance is only 2.26 Å, so its energy depends on where a bond is taken to end.", "rev-vdW-DF2": -3.42, "r²SCAN+rVV10": -3.86, "optB88-vdW": -3.28, "RPBE": -3.22}, {"member": "Rh(111)", "rev-vdW-DF2": -0.07, "r²SCAN+rVV10": -0.04, "optB88-vdW": -0.04, "RPBE": -0.08}, {"member": "RhAl(110)", "rev-vdW-DF2": -0.12, "r²SCAN+rVV10": -0.23, "optB88-vdW": 0.01, "RPBE": -0.09}, {"member": "Ru(0001)", "rev-vdW-DF2": -0.03, "r²SCAN+rVV10": -0.01, "optB88-vdW": 0.01, "RPBE": -0.03}, {"member": "RuAl(100)", "rev-vdW-DF2": 0.66, "r²SCAN+rVV10": 0.97, "optB88-vdW": 0.62, "RPBE": 0.51}, {"member": "RuAl(110)", "rev-vdW-DF2": -0.05, "r²SCAN+rVV10": -0.07, "optB88-vdW": -0.03, "RPBE": -0.08}, {"member": "W(110)", "rev-vdW-DF2": -0.17, "r²SCAN+rVV10": -0.25, "optB88-vdW": -0.13, "RPBE": -0.22}, {"member": "γ-TiAl(110)", "rev-vdW-DF2": -0.25, "r²SCAN+rVV10": -0.27, "optB88-vdW": -0.2, "RPBE": -0.17}, {"member": "η₂-CuAl(001)", "rev-vdW-DF2": 0.2, "r²SCAN+rVV10": 0.28, "optB88-vdW": 0.17, "RPBE": 0.11}, {"member": "θ-CuAl₂(001)", "rev-vdW-DF2": 0.28, "r²SCAN+rVV10": 0.39, "optB88-vdW": 0.25, "RPBE": 0.19}, {"member": "θ-CuAl₂(101)", "rev-vdW-DF2": -0.2, "r²SCAN+rVV10": -0.39, "optB88-vdW": -0.15, "RPBE": -0.21}]}, {"quantity": "the barrier, as the rise from the reactants to the highest of them, the top and the products, in eV", "methods_and_checks": ["Plane-wave PAW DFT. rev-vdW-DF2 made the structures and vibrations, from starts that learned potentials proposed, and r²SCAN+rVV10, optB88-vdW and RPBE are single points on those structures. optB88-vdW is close kin to rev-vdW-DF2, so their agreement shows little, and RPBE has no dispersion, so it binds large fragments too weakly. A star marks what is adsorbed. Each fragment is alone in its cell on a clean face, where a film that grows is crowded and rough. Energies are electronic, with no zero-point energy unless they say so. Against 15 barriers of small molecules on Ru, Rh, Ir and NiAl, derived from measurements (three are those of functionals that match molecular beams, one of them RPBE), the mean absolute error was 0.41 eV (46% of the mean size) in rev-vdW-DF2, 0.50 (55%) in r²SCAN+rVV10, 0.35 (39%) in optB88-vdW and 0.16 (18%) in RPBE. On average rev-vdW-DF2 put the 7 from the gas 0.56 eV (77%) too low, the 5 splittings on the surface 0.29 eV (31%) too low and the 3 recombinations 0.28 eV (22%) too high. In rev-vdW-DF2, 29 differences between them of over 0.2 eV (0.87 on average) were 58% off, and 86% had the right sign. So rev-vdW-DF2 missed our pass mark (0.2 eV and 25%, with differences under 50% off and 85% right in sign). RPBE met it. Trends between faces are barely tested. No measured case had a halogen, a precursor or a large ligand, or was on Mo or a silicide. In all 26 whole reactions that were checked against tabulated enthalpies (of metal halides, carbonyls and RuO₄), all four methods put the way from the gaseous precursor to the film too far uphill, by a mean 1.6 to 1.9 eV a molecule (47% to 57% of the mean size). Their spread doesn't show this error, and how it's shared among the steps is unknown."], "members": [{"member": "Al₃Sc(111)", "rev-vdW-DF2": 0.39, "r²SCAN+rVV10": 0.34, "optB88-vdW": 0.45, "RPBE": 0.42}, {"member": "Al₃Ta(110)", "note": "The saddle's mode hardly changes the reacting Al–H distance, so it's mainly another motion, such as a turn, a slide or an approach to the slab.", "rev-vdW-DF2": 0.62, "r²SCAN+rVV10": 0.71, "optB88-vdW": 0.64, "RPBE": 0.61}, {"member": "Al₃Ti(110)", "rev-vdW-DF2": 0.42, "r²SCAN+rVV10": 0.48, "optB88-vdW": 0.46, "RPBE": 0.51}, {"member": "Co(0001)", "rev-vdW-DF2": 0.05, "r²SCAN+rVV10": 0.08, "optB88-vdW": 0.07, "RPBE": 0.06}, {"member": "CoAl(110)", "rev-vdW-DF2": 0.01, "r²SCAN+rVV10": 0.01, "optB88-vdW": 0.01, "RPBE": 0.0}, {"member": "Cu(111)", "rev-vdW-DF2": 0.13, "r²SCAN+rVV10": 0.12, "optB88-vdW": 0.17, "RPBE": 0.11}, {"member": "D0₂₃-ZrAl₃(110)", "rev-vdW-DF2": 0.36, "r²SCAN+rVV10": 0.43, "optB88-vdW": 0.37, "RPBE": 0.36}, {"member": "Ir(111)", "note": "AlH(N(CH3)3)* is 0.73 eV higher in rev-vdW-DF2 in the lowest pose found with no bond past the usual limit.", "rev-vdW-DF2": 0.13, "r²SCAN+rVV10": 0.17, "optB88-vdW": 0.15, "RPBE": 0.13}, {"member": "IrAl(110)", "note": "The Al–H distance is already 2.06 Å in the minimum before this saddle, as such a bond is stretched in the reactant too. AlH2(N(CH3)3)* is 0.96 eV higher in rev-vdW-DF2 in the lowest pose found with no bond past the usual limit. ", "rev-vdW-DF2": 0.2, "r²SCAN+rVV10": 0.22, "optB88-vdW": 0.23, "RPBE": 0.2}, {"member": "Mo(110)", "note": "On the lowest proposed path DFT found no saddle, and its start relaxed straight to the products. Further bonds part past its top.", "r²SCAN+rVV10": 0.0, "optB88-vdW": 0.06, "RPBE": 0.06}, {"member": "Ni(111)", "r²SCAN+rVV10": 0.06, "optB88-vdW": 0.04, "RPBE": 0.01}, {"member": "NiAl(100)", "rev-vdW-DF2": 0.32, "r²SCAN+rVV10": 0.4, "optB88-vdW": 0.32, "RPBE": 0.28}, {"member": "NiAl(110)", "rev-vdW-DF2": 0.16, "r²SCAN+rVV10": 0.15, "optB88-vdW": 0.19, "RPBE": 0.16}, {"member": "Ni₂Al₃(10-11)", "rev-vdW-DF2": 0.36, "r²SCAN+rVV10": 0.44, "optB88-vdW": 0.37, "RPBE": 0.32}, {"member": "Pt(111)", "note": "On the lowest proposed path DFT couldn't converge this step's saddle, so the barrier is only an estimate, which may be too high or too low. AlH2(N(CH3)3)* has a pose 3.83 eV lower in rev-vdW-DF2 that counts as broken, though its Al–H distance is only 2.25 Å, so its energy depends on where a bond is taken to end. AlH(N(CH3)3)* has a pose 0.56 eV lower in rev-vdW-DF2 that counts as broken, though its Al–H distance is only 2.26 Å, so its energy depends on where a bond is taken to end. ", "rev-vdW-DF2": 0.17, "r²SCAN+rVV10": 0.14, "optB88-vdW": 0.17, "RPBE": 0.23}, {"member": "Rh(111)", "rev-vdW-DF2": 0.05, "r²SCAN+rVV10": 0.06, "optB88-vdW": 0.06, "RPBE": 0.05}, {"member": "RhAl(110)", "rev-vdW-DF2": 0.07, "r²SCAN+rVV10": 0.08, "optB88-vdW": 0.09, "RPBE": 0.07}, {"member": "Ru(0001)", "rev-vdW-DF2": 0.1, "r²SCAN+rVV10": 0.12, "optB88-vdW": 0.13, "RPBE": 0.11}, {"member": "RuAl(100)", "rev-vdW-DF2": 0.95, "r²SCAN+rVV10": 1.24, "optB88-vdW": 0.93, "RPBE": 0.88}, {"member": "RuAl(110)", "r²SCAN+rVV10": 0.03, "optB88-vdW": 0.04, "RPBE": 0.0}, {"member": "W(110)", "rev-vdW-DF2": 0.11, "r²SCAN+rVV10": 0.09, "optB88-vdW": 0.15, "RPBE": 0.11}, {"member": "γ-TiAl(110)", "rev-vdW-DF2": 0.16, "r²SCAN+rVV10": 0.18, "optB88-vdW": 0.21, "RPBE": 0.26}, {"member": "η₂-CuAl(001)", "rev-vdW-DF2": 0.66, "r²SCAN+rVV10": 0.71, "optB88-vdW": 0.7, "RPBE": 0.62}, {"member": "θ-CuAl₂(001)", "note": "The top moves an atom of the slab by 0.78 Å, so it doesn't simply lie on the face as that was cut.", "rev-vdW-DF2": 0.53, "r²SCAN+rVV10": 0.51, "optB88-vdW": 0.44, "RPBE": 0.53}, {"member": "θ-CuAl₂(101)", "rev-vdW-DF2": 0.18, "r²SCAN+rVV10": 0.09, "optB88-vdW": 0.21, "RPBE": 0.22}]}]}